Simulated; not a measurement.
{"formula": "NaAlP2S6", "space_group": "Fdd2", "property": "lattice thermal conductivity", "of": {"temperature_K": 600}, "method": {"name": "the phonons' Boltzmann equation with three-phonon, four-phonon and isotope scattering, and wave-like tunnelling between branches, on forces from r²SCAN", "program": "The DFT code, phono3py 4.13 and FourPhonon 1.3, with our own scripts for the force constants", "known_error": "In our test of r²SCAN near 300 K on 7 crystals with such strongly damped phonons, it was typically a factor of 1.4 from the measured value, and mostly too low."}, "notes": ["The crystal is taken as perfectly ordered, and any mixing of its elements on one kind of site, as in a solid solution, would usually lower the conductivity, and greatly if their masses differ widely.", "The conductivity is a mean over directions, for the perfect lattice as it is at 0 K, whether or not that survives to this temperature.", "The force constants were fitted to the forces in 70 randomly displaced supercells, with Born charges found by perturbation theory with r²SCAN.", "The strongest bonds set the cubic forces' share, which says little of a loosely held atom.", "The carriers' medians are weighted by the heat that each mode carries, and that of the free path needn't be the product of the other two. These medians follow whichever modes still carry the heat, so more scattering can raise them.", "The carriers' speed along a direction is only its part that way, and the figures that name no direction are of the mean.", "Branches are counted from the lowest at each wavevector.", "The phonons' mesh has 300 wavevectors, and a listed mode's share of the heat is that of all its equivalent wavevectors together. The modes nearest Γ also stand for the longer waves that the mesh misses, so their shares, and those of the lowest frequencies, depend on the mesh.", "Tunnelling between branches is in the conductivity, and is left out of the shares of the heat and of the medians.", "An element's sites are numbered in the order in which the structure lists them.", "Wavevectors q are in the reciprocal axes of the conventional cell.", "The remaining notes are on the crystal's structure and ground state.", "The gap in r²SCAN is typically 20 to 30% too narrow, by our tests."], "caution": "Some of these results are doubtful; see the notes after them.", "values": {"conductivity_W_per_m_K": 1.1, "conductivity_by_axis_W_per_m_K": {"a": 0.69, "b": 1.1, "c": 1.4}, "isotopically_pure_conductivity_W_per_m_K": 1.1, "conductivity_in_100_nm_grains_W_per_m_K": 0.94, "conductivity_by_axis_within_one_100_nm_grain_W_per_m_K": {"a": 0.62, "b": 0.99, "c": 1.2}, "frequency_below_which_heat_is_carried_in_100_nm_grains_cm-1": {"50%": 44, "90%": 107}, "percent_of_heat_by_the_lowest_three_branches_in_100_nm_grains": 71, "lattice_thermal_diffusivity_mm2_per_s": 0.64, "isochoric_heat_capacity_MJ_per_m3_K": 1.68, "heat_carriers": {"median_free_path_nm": 13, "median_speed_km_per_s": 2.5, "median_lifetime_ps": 4.2, "percent_of_heat_capacity_that_carries_half_the_heat": 0.56}, "heat_carriers_along_the_best_direction": {"median_speed_km_per_s": 2.2, "median_lifetime_ps": 4.2, "percent_of_heat_capacity_that_carries_half_the_heat": 0.29}, "heat_carriers_along_the_worst_direction": {"median_speed_km_per_s": 1.6, "median_lifetime_ps": 4.2, "percent_of_heat_capacity_that_carries_half_the_heat": 0.33}, "frequency_below_which_heat_is_carried_cm-1": {"50%": 41, "90%": 97}, "percent_of_heat_by_frequency_cm-1": {"0 to 20": 9, "20 to 40": 40, "40 to 60": 20, "60 to 80": 15, "80 to 100": 7, "100 to 120": 3, "120 to 140": 1, "140 to 160": 1, "over 160": 5}, "percent_of_heat_by_branch": {"1": 19, "2": 27, "3": 30, "4": 5, "5": 6, "6": 2, "7 to 60": 12}, "modes_that_carry_the_most_heat": [{"branch": 3, "at": "q = (0, 0, 1/3)", "equivalent_wavevectors": 2, "frequency_cm-1": 33, "speed_km_per_s": 6.0, "lifetime_ps": 15, "percent_of_heat": 5.9}, {"branch": 3, "at": "q = (1/5, 1/5, 1/3)", "equivalent_wavevectors": 8, "frequency_cm-1": 48, "speed_km_per_s": 4.3, "lifetime_ps": 4.2, "percent_of_heat": 3.6}, {"branch": 3, "at": "q = (0, 1/5, 1/3)", "equivalent_wavevectors": 4, "frequency_cm-1": 41, "speed_km_per_s": 4.9, "lifetime_ps": 6.4, "percent_of_heat": 3.3}, {"branch": 3, "at": "q = (1/5, 0, 1/3)", "equivalent_wavevectors": 4, "frequency_cm-1": 37, "speed_km_per_s": 4.7, "lifetime_ps": 5.3, "percent_of_heat": 3.2}, {"branch": 3, "at": "q = (0, 1/5, 0)", "equivalent_wavevectors": 2, "frequency_cm-1": 26, "speed_km_per_s": 4.1, "lifetime_ps": 13, "percent_of_heat": 2.7}, {"branch": 2, "at": "q = (0, 1/5, 0)", "equivalent_wavevectors": 2, "frequency_cm-1": 19, "speed_km_per_s": 3.1, "lifetime_ps": 20, "percent_of_heat": 2.4}, {"branch": 2, "at": "q = (1/5, 0, 1/3)", "equivalent_wavevectors": 4, "frequency_cm-1": 28, "speed_km_per_s": 2.8, "lifetime_ps": 10, "percent_of_heat": 2.3}, {"branch": 2, "at": "q = (0, 1/5, 1/3)", "equivalent_wavevectors": 4, "frequency_cm-1": 23, "speed_km_per_s": 2.7, "lifetime_ps": 14, "percent_of_heat": 2.2}], "heat_capacity_weighted_anharmonic_linewidth_percent_of_frequency": 5.7, "cubic_forces_at_classical_thermal_displacements_percent_of_harmonic": 22, "four_phonon_percent_of_heat_carrying_phonons_scattering": 14, "tunnelling_percent_of_conductivity": 32}, "structure": {"cell": {"a": 8.198, "b": 11.026, "c": 20.862}, "sites": [["Na", "8a", 0, 0, 0], ["Al", "8a", 0, 0, 0.3361], ["P", "16b", 0.1102, 0.4409, 0.6758], ["S", "16b", 0.0038, 0.2786, 0.8487], ["S", "16b", 0.03, 0.2392, 0.5099], ["S", "16b", 0.034, 0.267, 0.668]], "relaxed_in": "r²SCAN", "starting_structure": "a calculated one from the Materials Project"}, "ground_state": {"method": "r²SCAN", "program": "dft", "energy_above_hull_meV_per_atom": 0, "magnetic_order": "none"}, "notes_on_the_results": {"notes": ["The conductivity would be 11% higher without four-phonon scattering, and 3% higher in the relaxation-time approximation.", "Our own correction for the longest sound waves, which phono3py's mesh samples poorly, gives 11% of the conductivity.", "The grains' walls are taken to scatter every phonon. The conductivity in grains includes 0.35 W/(m K) of tunnelling, which was calculated again with the walls' scattering added to the modes' widths. The values by axis within one grain include tunnelling.", "Tunnelling isn't calculated again for the mean values without four-phonon scattering and with one isotope of each element, but is held at 0.35 W/(m K).", "By the fitted force constants, the lowest optical mode at Γ is 62 cm⁻¹, with 77% of its kinetic energy on S (45% on S3 and 21% on S1) and 18% on P; and the lowest mode of the waves that double the cell, at the zone-boundary point q = (0, 0, 1), is 29 cm⁻¹, with 66% of its kinetic energy on S (27% on S3 and 21% on S1) and 19% on P. Under 40 cm⁻¹ the fit can be off by tens of cm⁻¹, and can hide a weak instability. A mode can be low because its atoms are heavy, so these shares needn't show which atom is held most loosely.", "At 600 K its phonons are strongly damped. Heat then also shifts their frequencies, which is left out, and can change the value by a third or more.", "A separate calculation of its harmonic spectrum, by frozen waves, found no imaginary mode at its own wavevectors."]}, "run_times": {"this_property": ["Drawing of randomly displaced supercells: 2 s on 4 vCPUs (Intel Xeon).", "r²SCAN single point, 74 runs: from 5 s (60 atoms, 4 k-points) to 27 s (100 atoms, 2×2×2 k-mesh) on 16 vCPUs (AMD EPYC), summing to 17 min.", "r²SCAN DFPT permittivity and Born charges with their ground state (20 atoms, 24 k-points, further k-points of its own for the field's response): 28 s on 4 vCPUs (AMD EPYC 9R45).", "phono3py and FourPhonon, phonon Boltzmann transport with three-phonon scattering and randomly sampled four-phonon processes, after a fit of force constants to given forces (20 atoms, 300 three-phonon q-points): 3.1 min on 16 vCPUs (Intel Xeon).", "Together these used 5.5 vCPU-hours."]}}